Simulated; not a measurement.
{"formula": "CsPdH", "space_group": "Cmcm", "property": "orbital make-up of the electronic states", "method": {"name": "r²SCAN+rVV10, with Löwdin's projections of the states", "program": "our DFT code", "known_error": "In our tests on 61 crystals, our DFT code and VASP agreed within 0.05 eV on a centre and 1 point on a share nine times in ten, but another choice of orbitals often changes a share by 10 to 60% of itself, and typically moves a centre by 0.1 eV, or by 0.3 for an early metal's d and 0.7 for a metal's p."}, "notes": ["Our DFT code projects the states on free atoms' orbitals, made orthogonal by Löwdin's method, and our own script averages over energy, so counts and shares are approximate.", "A shell's centre is the mean energy of the middle 80% of its filled states, over all its element's atoms, and its marks are the means around their 10% and 90% points. Its count includes its share of the bonds, so a formally empty shell has one too.", "Energies are from the valence-band top, and states are counted down to −12 eV, or −17 for Cs 5p. A shell may have gaps between its marks, so its centre is a mean and needn't be a level. Weight in a distant band can pull a mark far out, and the centre too.", "The shares of the highest filled and the lowest empty state are means over any states that are degenerate with them. Those within 0.3 eV can differ, since a flatter band nearby can outweigh that state.", "The empty d shell of Cs isn't projected on, so the other atoms' shares take in part of that weight.", "These states are calculated without spin–orbit coupling, which would split Cs 5p.", "The remaining notes are on the crystal's structure and ground state.", "The gap in r²SCAN+rVV10 is typically 20 to 30% too narrow, by our tests."], "caution": "Some of these results are doubtful; see the notes after them.", "structure": {"cell": {"a": 6.077, "b": 9.229, "c": 5.451}, "sites": [["Cs", "4c", 0, 0.331, 0.25], ["Pd", "4a", 0, 0, 0], ["H", "4c", 0, 0.8838, 0.25]], "relaxed_in": "r²SCAN+rVV10", "starting_structure": "a calculated one from the Alexandria database"}, "values": {"filled_shells": {"Cs 5p": {"electrons_per_atom": 5.9, "centre_eV": -8.96, "lower_mark_eV": -9.4, "upper_mark_eV": -8.5}, "Pd 4d": {"electrons_per_atom": 9.6, "centre_eV": -1.21, "lower_mark_eV": -3.1, "upper_mark_eV": -0.3}, "H 1s": {"electrons_per_atom": 1.3, "centre_eV": -4.19, "lower_mark_eV": -6.5, "upper_mark_eV": -1.5}}, "shares_within_0.3_eV_of_the_valence_band_top_percent": {"Pd 4d": 89, "H 1s": 5, "the rest": 7}, "shares_within_0.3_eV_of_the_conduction_band_bottom_percent": {"Pd 4d": 5, "H 1s": 2, "the rest": 94}, "shares_of_the_highest_filled_state_percent": {"Pd 4d": 100}, "shares_of_the_lowest_empty_state_percent": {"H 1s": 3, "the rest": 97}}, "ground_state": {"method": "r²SCAN+rVV10", "program": "our DFT code", "energy_above_hull_meV_per_atom": 0, "magnetic_order": "none"}, "notes_on_the_results": {"notes": ["The highest energy at which Cs 5p holds most of the states is −8.57 eV, and the next band begins 2.05 eV above that.", "The rest of the states lies in shells that aren't named, such as most elements' outer s, or in no orbital, as between the atoms. At the conduction-band bottom it is so large that the named shells are a poor description. Most metals' empty p shells aren't projected on, so their neighbours' counts and shares take in part of that weight."]}, "run_times": {"this_property": ["Our DFT code, r²SCAN+rVV10 single point with density of states (6 atoms, 5×5×5 k-mesh, 1,210-point k-mesh for the density of states): 7 s on 16 vCPUs (AMD EPYC)."]}}